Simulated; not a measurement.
{"material": "ZrO2 with La on 6.25% of the cation sites and compensating vacancies on 1.56% of the O sites, as a (111) film at +2% biaxial strain", "series": ["Fluorite oxides with 2 La on cation sites and 1 anion vacancy, in a cell of 32 formula units, as a (111) film at +2% strain: the host changes", "ZrO2 with 2 X on cation sites and 1 anion vacancy, in a cell of 32 formula units, as a (111) film at +2% strain: the element X changes", "ZrO2 with 2 La on cation sites and 1 anion vacancy, in a cell of 32 formula units, as a (111) film: the strain changes", "ZrO2 with 2n La on cation sites and n anion vacancies, in a cell of 32 formula units, as a (111) film at +2% strain: the number n changes"], "method": "Plane-wave PAW DFT in our DFT code, with static nuclei, in a neutral periodic cell of 32 formula units, Zr30La2O63. Structures were searched with the learned potential PET-MAD, which also proposed the steps, and relaxed on r²SCAN+rVV10's forces at the k-point (¼, ¼, ¼). Values in r²SCAN, PBEsol and LDA are each relaxed again in that functional, on its own lattice, and HSE06's are single points on the r²SCAN+rVV10 structures. Energies, gaps and charges are taken on four k-points that include Γ, after a search for lower electronic states, which also tries spin in the main method, and in the others if the gap is narrow. A gap is between the last filled and the first empty level there, a defect's included. The smooth cutoff is centred at 570 eV, or 510 eV in HSE06. The film is a bulk cell with no surfaces, whose plane is held at this strain from the same composition's stress-free polar phase (positive is tensile). It can stretch and shear out of that plane. The polar phase's long axis is a, its polar and spacer layers alternate along b, and its polar axis is c. Space groups are those of the pure oxides. The starting state was tested for a plateau by relaxing its atoms further, towards 0.001 eV/Å, and then its cell if they moved, and any fall of over 0.5 meV per formula unit was kept. The reversed states and any minimum on a route weren't tested so. The cations are in one fixed quasi-random arrangement. Coordinations are Hoppe's effective ones, with their weighted bond lengths. The dopants' and vacancies' sites aren't searched again in the reversed state, so it can differ in energy. Uniform reversal is a climbing elastic band on which the rows of anions along c are held in step, as is the ions' net shift along a and b. The atoms are otherwise free. A barrier is its top over the starting state. That top wasn't tested for a second unstable direction, so a lower way may lie beside it. The polarisation is half the charge that a reversal moves along c, by Berry phases. Those phases, and the images' and the reversed state's energies, are at (¼, ¼, ¼). The steepest slope is the field along c at which the band's own path would run downhill throughout. Nothing is relaxed in a field, so it only estimates the intrinsic coercive field. Real films switch by nuclei and moving walls, at lower fields. The free path holds no atoms, and its barrier depends on the cell's size. It was searched with PET-MAD, on which its way between the saddles rests. The other methods have only the saddle that is highest in the main one.", "known_errors": ["The checks against measurements give mean differences, for r²SCAN+rVV10 unless another method is named. Our marks were set beforehand. A value's is in brackets, and changes between compositions or stresses have to be within 50% of their size, with 80% going the right way.", "The polarisation by the tetragonal route, against spontaneous ones inferred from Y-doped HfO2 films: 12% off on 3 values (mark 20%). This met our marks.", "That polarisation, against √3 times the remanent one of (111) HfO2 films with Ce, Y or Zr: 2.1 times as large on 5 values (mark 20%); the changes are 46% off; 2 of 2 go the right way. This missed our marks. A remanent value counts only the part of a film that is polar and switches.", "The steepest slope of a uniform reversal's energy against its polarisation, on the route where it's least, against the coercive fields along c of (111) HfO2 films with Ce, Y or Zr: 7.7 times as large on 5 values (mark 50%). This missed our marks. Films switch by nuclei and moving walls.", "Barriers have no measured values. Other dopants weren't checked, nor the effects of vacancies or strain.", "VASP's r²SCAN+rVV10 differs by 4% on 22 barriers (of 74 meV per formula unit on average).", "In undoped crystals, on 24 barriers (of 106 meV per formula unit on average), the differences from the RPA are 5% for r²SCAN+rVV10, 7% for r²SCAN, 5% for PBEsol, 9% for LDA and 12% for HSE06.", "The free path is searched twice, the second time harder, and the lower sound one is kept. ", "Our DFT code warns that the Berry phases' mesh is coarse, but 2×2×4 k-points changed 15 polarisations by 0.3% at most.", "Another quasi-random arrangement of the dopants changed 48 uniform barriers by 11% on average, and 37 meV per formula unit at most."], "doubts": ["Some of these results are doubtful; see the notes after them."], "starting_state": {"r²SCAN+rVV10": {"a_b_c_A": [5.343, 5.129, 5.16], "angles_deg": [91.5, 91.5, 91.4], "volume_per_cation_site_A3": 35.32, "by_element": {"La": {"coordination": 6.6, "bond_A": 2.412, "bader_charge_e": 2.15}, "Zr": {"coordination": 6.5, "bond_A": 2.15, "bader_charge_e": 2.69}, "O": {"coordination": 3.3, "bond_A": 2.157, "bader_charge_e": -1.35}}, "mean_anion_shifts_from_fluorite_A": {"tetragonal_along_a": 0.362, "polar_along_c": 0.248, "antipolar_along_c": 0.248}, "mean_stress_in_the_plane_GPa": 5.6}, "gap_eV": {"r²SCAN+rVV10": 3.87, "HSE06": 4.94}}, "uniform_reversal": {"by the tetragonal structure": {"motion": "The threefold oxygens go back through their fluorite sites, and the same layers end polar.", "barrier_meV_per_formula_unit": {"r²SCAN+rVV10": 33.5, "HSE06": 29.9}, "polarisation_uC_per_cm2": {"r²SCAN+rVV10": 39.0, "PBEsol": 40.5, "LDA": 42.7}, "steepest_slope_as_a_field_there_and_back_MV_per_cm": {"r²SCAN+rVV10": [14.3, 4.4], "PBEsol": [14.8, 4.4], "LDA": [12.3, 5.3]}, "reversed_state's_energy_meV_per_formula_unit": {"r²SCAN+rVV10": 32.6, "PBEsol": 28.5, "LDA": 29.2}, "r²SCAN+rVV10": {"tetragonal_minimum": "a distorted one, in which only 30% of the Hf and Zr that could have eight bonds keep them", "polarisation_normal_to_the_film_uC_per_cm2": 22.2, "anions'_mean_travel_against_the_cations_A": 0.448, "effective_charge_of_an_anion_over_that_travel_e": -1.95, "images": {"charge_switched_uC_per_cm2": [0.0, 6.9, 14.6, 23.3, 31.5, 40.4, 47.9, 49.4, 53.4, 58.9, 64.8, 70.1, 78.1], "energy_meV_per_formula_unit": [0.0, 4.6, 12.6, 16.5, 13.1, 4.7, 0.4, 5.3, 16.7, 27.4, 32.5, 33.4, 32.6], "largest_force_left_eV_per_A": 0.04}}, "top": {"r²SCAN+rVV10": {"a_b_c_A": [5.343, 5.139, 5.14], "angles_deg": [91.6, 91.7, 91.2], "volume_per_cation_site_A3": 35.25, "by_element": {"La": {"coordination": 6.8, "bond_A": 2.385, "bader_charge_e": 2.14}, "Zr": {"coordination": 6.2, "bond_A": 2.141, "bader_charge_e": 2.69}, "O": {"coordination": 3.2, "bond_A": 2.151, "bader_charge_e": -1.35}}, "mean_anion_shifts_from_fluorite_A": {"tetragonal_along_a": 0.333, "polar_along_c": -0.152, "antipolar_along_c": -0.141}, "mean_stress_in_the_plane_GPa": 3.7}, "gap_eV": {"r²SCAN+rVV10": 3.74, "HSE06": 4.82}}}, "with the layers changing roles": {"motion": "The spacer layers turn polar as the polar ones turn into spacers. Halfway is the Pbcn structure, or the tetragonal one where the antipolar shift vanishes.", "no_band_to_a_reversed_state": "In r²SCAN+rVV10 the reversed state relaxed to a structure nearer to the tetragonal phase. It ended 0.28 Å rms from the pure tetragonal phase, with 1 atom over 0.7 Å from its sites, and 18% of the way to the polar phase."}, "across the cation planes": {"motion": "The threefold oxygens go on through a plane of cations, by the Pbcm structure. That moves charge the opposite way to the other two routes.", "barrier_meV_per_formula_unit": {"r²SCAN+rVV10": 135.1, "r²SCAN": 145.6, "PBEsol": 135.9, "LDA": 136.7, "HSE06": 162.1}, "polarisation_uC_per_cm2": {"r²SCAN+rVV10": 69.7, "r²SCAN": 71.8, "PBEsol": 70.0, "LDA": 69.8}, "steepest_slope_as_a_field_there_and_back_MV_per_cm": {"r²SCAN+rVV10": [16.0, 14.4], "r²SCAN": [16.1, 14.9], "PBEsol": [16.2, 14.9], "LDA": [17.4, 15.9]}, "reversed_state's_energy_meV_per_formula_unit": {"r²SCAN+rVV10": 0.3, "r²SCAN": 0.3, "PBEsol": -0.9, "LDA": -1.3}, "r²SCAN+rVV10": {"polarisation_normal_to_the_film_uC_per_cm2": 39.6, "anions'_mean_travel_against_the_cations_A": 0.772, "effective_charge_of_an_anion_over_that_travel_e": -2.02, "images": {"charge_switched_uC_per_cm2": [0.0, 8.9, 19.8, 33.1, 49.1, 67.2, 87.0, 104.3, 119.0, 130.8, 139.5], "energy_meV_per_formula_unit": [0.0, 7.8, 37.7, 82.9, 119.7, 134.8, 120.2, 83.3, 38.0, 8.3, 0.3], "largest_force_left_eV_per_A": 0.06}}, "top": {"r²SCAN+rVV10": {"a_b_c_A": [5.376, 5.07, 5.114], "angles_deg": [92.7, 91.6, 91.6], "volume_per_cation_site_A3": 34.78, "by_element": {"La": {"coordination": 6.5, "bond_A": 2.434, "bader_charge_e": 2.15}, "Zr": {"coordination": 6.0, "bond_A": 2.139, "bader_charge_e": 2.67}, "O": {"coordination": 3.0, "bond_A": 2.135, "bader_charge_e": -1.34}}, "mean_anion_shifts_from_fluorite_A": {"tetragonal_along_a": 0.347, "polar_along_c": 0.614, "antipolar_along_c": 0.61}, "mean_stress_in_the_plane_GPa": 6.8}, "gap_eV": {"r²SCAN+rVV10": 3.87, "HSE06": 4.92}}}}, "easiest_uniform_route": {"r²SCAN+rVV10": "by the tetragonal structure", "LDA": "by the tetragonal structure", "HSE06": "by the tetragonal structure"}, "lowest_free_path_found": {"search": "PET-MAD relaxed 8 paths, towards 2 reversed states. The one that was kept, by its r²SCAN+rVV10 top, began as the route across the cation planes, taken by single rows of oxygen. It has 8 high summits in PET-MAD, of which r²SCAN+rVV10 refined 1.", "barrier_meV_per_formula_unit": {"r²SCAN+rVV10": 32.4, "r²SCAN": 34.9, "PBEsol": 30.1, "LDA": 29.9}, "r²SCAN+rVV10": {"barrier_eV_per_cell": 1.04, "barrier_over_the_lowest_uniform_one": 0.97, "rows_of_oxygen_at_the_top": {"under a fifth of the way": 0, "on their way": 1, "over four fifths of the way": 7}}, "top": {"r²SCAN+rVV10": {"a_b_c_A": [5.354, 5.1, 5.147], "angles_deg": [92.0, 91.5, 91.5], "volume_per_cation_site_A3": 35.09, "by_element": {"La": {"coordination": 6.5, "bond_A": 2.401, "bader_charge_e": 2.14}, "Zr": {"coordination": 6.5, "bond_A": 2.151, "bader_charge_e": 2.68}, "O": {"coordination": 3.3, "bond_A": 2.155, "bader_charge_e": -1.34}}, "mean_anion_shifts_from_fluorite_A": {"tetragonal_along_a": 0.27, "polar_along_c": 0.924, "antipolar_along_c": 0.919}, "mean_stress_in_the_plane_GPa": 5.1}, "gap_eV": {"r²SCAN+rVV10": 3.79, "HSE06": 4.85}}}, "changes": {"from": "ZrO2 with La on 6.25% of the cation sites and compensating vacancies on 1.56% of the O sites, as a (111) film at 0% biaxial strain", "the barrier to uniform reversal by the tetragonal structure, in meV per formula unit": {"r²SCAN+rVV10": -15.4, "HSE06": -15.4, "methods_agree_on_the_sign": "yes among these, but there is no value in r²SCAN"}, "the barrier to uniform reversal across the cation planes, in meV per formula unit": {"r²SCAN+rVV10": 10.6, "r²SCAN": 10.6, "PBEsol": 9.1, "LDA": 10.8, "HSE06": 9.6, "methods_agree_on_the_sign": "yes"}, "the barrier on the lowest free path found, in meV per formula unit": {"r²SCAN+rVV10": 2.9, "r²SCAN": 7.0, "PBEsol": 3.6, "LDA": 6.2, "methods_agree_on_the_sign": "yes", "note": "The two paths lead to different reversed states, by different routes, which the methods can rank differently."}, "the polarisation that reverses by the tetragonal structure, in μC/cm²": {"r²SCAN+rVV10": -6.8, "PBEsol": -6.1, "LDA": -3.7, "methods_agree_on_the_sign": "yes among these, but there is no value in r²SCAN"}, "the polarisation that reverses across the cation planes, in μC/cm²": {"r²SCAN+rVV10": 4.4, "r²SCAN": 5.0, "PBEsol": 4.3, "LDA": 4.1, "methods_agree_on_the_sign": "yes"}}, "r²SCAN+rVV10_structure_at_the_top_by_the_tetragonal_structure": {"cell_A": [[10.683, -0.101, -0.183], [-0.129, 10.276, -0.183], [-0.129, -0.101, 10.28]], "fractional_positions": {"La": "0.9902 0.0032 0.0242; 0.2551 0.4967 0.2752", "Zr": "0.9896 0.0050 0.5296; 0.0165 0.2412 0.2808; 0.0055 0.2585 0.7734; 0.9883 0.5113 0.0298; 0.9879 0.5033 0.5259; 0.0154 0.7468 0.2804; 0.0100 0.7440 0.7734; 0.2530 0.9956 0.2746; 0.2568 0.9973 0.7683; 0.2342 0.2368 0.0091; 0.2419 0.2363 0.5315; 0.2568 0.5063 0.7774; 0.2373 0.7458 0.0256; 0.2408 0.7372 0.5298; 0.4849 0.0101 0.0284; 0.4872 0.0060 0.5258; 0.5173 0.2409 0.2838; 0.5044 0.2531 0.7798; 0.5100 0.5127 0.0177; 0.4938 0.5091 0.5312; 0.5143 0.7442 0.2757; 0.5109 0.7560 0.7723; 0.7609 0.0068 0.2803; 0.7576 0.0019 0.7663; 0.7337 0.2415 0.0297; 0.7408 0.2390 0.5312; 0.7593 0.4987 0.2729; 0.7571 0.5042 0.7742; 0.7361 0.7478 0.0257; 0.7402 0.7395 0.5198", "O": "0.1506 0.1300 0.1565; 0.1047 0.1010 0.3979; 0.1428 0.1128 0.6481; 0.1097 0.1333 0.8910; 0.0933 0.3651 0.1244; 0.1625 0.3398 0.3892; 0.0810 0.3587 0.6245; 0.1630 0.3687 0.8762; 0.1361 0.6245 0.1417; 0.1032 0.6168 0.4076; 0.1433 0.6131 0.6540; 0.1020 0.6211 0.9004; 0.1018 0.8609 0.1466; 0.1798 0.8497 0.3794; 0.0826 0.8561 0.6231; 0.1642 0.8623 0.8778; 0.3915 0.1641 0.1426; 0.3552 0.1306 0.4034; 0.3934 0.1323 0.6535; 0.3483 0.1251 0.8979; 0.4283 0.3850 0.3799; 0.3376 0.3863 0.6366; 0.4029 0.3784 0.9065; 0.4004 0.6217 0.1437; 0.3702 0.6481 0.4111; 0.3932 0.6308 0.6559; 0.3546 0.6348 0.9011; 0.3300 0.9074 0.1099; 0.4270 0.9025 0.3551; 0.3341 0.8924 0.6164; 0.4180 0.8968 0.8633; 0.6362 0.1112 0.1522; 0.6105 0.1082 0.4035; 0.6387 0.1185 0.6521; 0.5929 0.1284 0.9041; 0.5749 0.3658 0.1351; 0.6805 0.3472 0.3726; 0.5853 0.3619 0.6316; 0.6573 0.3736 0.8845; 0.6497 0.6183 0.1475; 0.6078 0.6062 0.3962; 0.6449 0.6176 0.6469; 0.6045 0.6231 0.8925; 0.5686 0.8491 0.1099; 0.6738 0.8475 0.3618; 0.5796 0.8564 0.6155; 0.6673 0.8636 0.8696; 0.8774 0.1542 0.1573; 0.8602 0.1373 0.4055; 0.8929 0.1377 0.6495; 0.8402 0.1457 0.8920; 0.8271 0.4050 0.1092; 0.9249 0.3997 0.3608; 0.8334 0.3946 0.6205; 0.9162 0.4031 0.8658; 0.8954 0.6440 0.1472; 0.8548 0.6338 0.3972; 0.8922 0.6381 0.6439; 0.8512 0.6396 0.8972; 0.8184 0.8956 0.1252; 0.9248 0.8982 0.3643; 0.8228 0.9039 0.5999; 0.9094 0.8921 0.8401"}}, "notes_on_the_results": {"doubts": ["In r²SCAN, the reversed state of the route by the tetragonal structure relaxed to a structure nearer to the tetragonal phase. It ended 0.30 Å rms from the pure tetragonal phase, with 1 atom over 0.7 Å from its sites, and 19% of the way to the polar phase."]}, "run_times": ["tighter r²SCAN+rVV10 relaxations of the phases in our DFT code, 6 runs (95 atoms): 53 to 259 s each on 8 vCPUs (AMD EPYC, AMD EPYC 9755, Intel Xeon Platinum 8488C).", "one route's r²SCAN+rVV10 relaxations and elastic bands in our DFT code, with starts and steps from PET-MAD, 4 runs (95 atoms): 478 to 1,032 s each on 8 vCPUs (AMD EPYC 9755).", "a search for paths with PET-MAD, and its r²SCAN+rVV10 saddles in our DFT code, 2 runs (95 atoms): 708 to 1,138 s each on 16 vCPUs (Intel Xeon 6975P-C).", "r²SCAN+rVV10 single points in our DFT code, with a search for lower electronic states and Bader charges (95 atoms): 1,601 s on 8 vCPUs (AMD EPYC 9755).", "the phases, bands and saddle relaxed again in r²SCAN, in our DFT code, with steps from PET-MAD (95 atoms): 889 s on 8 vCPUs (AMD EPYC 9755).", "tighter r²SCAN relaxations of the phases in our DFT code (95 atoms): 268 s on 8 vCPUs (AMD EPYC 9755).", "r²SCAN single points in our DFT code, with a search for lower electronic states (95 atoms): 698 s on 8 vCPUs (AMD EPYC 9755).", "the phases, bands and saddle relaxed again in PBEsol, in our DFT code, with steps from PET-MAD (95 atoms): 904 s on 8 vCPUs (AMD EPYC 9755).", "tighter PBEsol relaxations of the phases in our DFT code (95 atoms): 239 s on 8 vCPUs (AMD EPYC 9755).", "PBEsol single points in our DFT code, with a search for lower electronic states (95 atoms): 150 s on 8 vCPUs (AMD EPYC 9755).", "the phases, bands and saddle relaxed again in LDA, in our DFT code, with steps from PET-MAD (95 atoms): 1,671 s on 8 vCPUs (Intel Xeon Platinum 8488C).", "tighter LDA relaxations of the phases in our DFT code (95 atoms): 199 s on 8 vCPUs (AMD EPYC 9755).", "LDA single points in our DFT code, with a search for lower electronic states (95 atoms): 178 s on 8 vCPUs (AMD EPYC 9755).", "HSE06 single points in our DFT code, with a search for lower electronic states, 2 runs (95 atoms): 12 to 58 s each on one H100.", "r²SCAN+rVV10 single points in our DFT code, with a search for lower electronic states and Berry phases (95 atoms): 1,080 s on 8 vCPUs (AMD EPYC 9755).", "r²SCAN single points in our DFT code, with a search for lower electronic states and Berry phases (95 atoms): 540 s on 8 vCPUs (AMD EPYC 9755).", "PBEsol single points in our DFT code, with a search for lower electronic states and Berry phases (95 atoms): 319 s on 8 vCPUs (Intel Xeon 6975P-C).", "LDA single points in our DFT code, with a search for lower electronic states and Berry phases (95 atoms): 290 s on 8 vCPUs (AMD EPYC 9755)."]}